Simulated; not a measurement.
{"formula": "K3Na3MgCl8", "space_group": "R-3m", "property": "relaxed structure and formation energy", "method": {"name": "r²SCAN+rVV10", "program": "dft"}, "notes": ["A learned potential took the relaxation's first steps, and DFT finished it. No distortion of lower symmetry was looked for, except any that an order of spins or orbitals brings, so the crystal may be unstable against one.", "The hull is built from a list of measured and predicted phases of these elements, in the same method. Most of those were relaxed by a learned potential and then loosely by DFT, which in a few left the potential's cell as it was.", "A label such as Cl1 counts that element's sites, in the structure's order.", "The formation energy is relative to bcc K, bcc Na, hcp Mg and Cl₂ molecules.", "Our list of phases has no other structure of this formula, so none was compared.", "The gap of a halide in r²SCAN+rVV10 is typically 25 to 35% too narrow, by our tests."], "values": {"formation_energy_eV_per_atom": -2.207, "energy_above_hull_meV_per_atom": 35, "cohesive_energy_eV_per_atom": 3.44, "band_gap_eV": 5.72, "gap_is_direct": true, "least_direct_gap_eV": 5.72, "density_g_per_cm3": 2.07, "volume_Å3_per_atom": 26.45, "magnetic_order": "none", "dimensions_of_bonding": 3, "is_polar": false, "nearest_neighbours_Å": {"Mg–Cl": 2.54, "Na–Cl": 2.79, "K–Cl": 3.06}, "neighbours": {"K": "6 Cl (2 at 3.06 and 4 at 3.07 Å) [KCl₆ octahedron, angles 73 to 107°]", "Na": "6 Cl (2 at 2.79 and 4 at 2.82 Å) [NaCl₆ octahedron, angles 78 to 102°]", "Mg": "6 Cl at 2.54 Å [MgCl₆ octahedron]", "Cl1": "3 Na at 2.79 Å and 3 K at 3.06 Å", "Cl2": "1 Mg at 2.54 Å, 2 Na at 2.82 Å and 2 K at 3.07 Å"}, "lowest_mixture_of_other_formulas": [{"formula": "K3NaMgCl6", "space_group": "R-3c", "share_of_atoms": 0.733, "formation_energy_eV_per_atom": -2.276, "structure_is_by_analogy": true}, {"formula": "NaCl", "space_group": "Fm-3m", "share_of_atoms": 0.267, "formation_energy_eV_per_atom": -2.147, "structure_is_from": "the Materials Project"}], "energy_above_that_mixture_meV_per_atom": 35}, "structure": {"cell": {"a": 8.043, "c": 21.244}, "sites": [["K", "9d", 0.5, 0, 0.5], ["Na", "9e", 0.5, 0, 0], ["Mg", "3a", 0, 0, 0], ["Cl", "6c", 0, 0, 0.2603], ["Cl", "18h", 0.1512, 0.8488, 0.067]], "relaxed_in": "r²SCAN+rVV10", "before_relaxation": {"source": "a calculated one from the Alexandria database", "space_group": "R-3m", "cell": {"a": 8.226, "c": 21.631}, "sites": [["K", "9d", 0.5, 0, 0.5], ["Na", "9e", 0.5, 0, 0], ["Mg", "3a", 0, 0, 0], ["Cl", "6c", 0, 0, 0.2598], ["Cl", "18h", 0.1492, 0.8508, 0.0667]]}}, "notes_on_the_results": {"notes": ["Through its 6 Cl, Na shares edges with 4 Na and 2 Mg. Through its 6 Cl, Mg shares edges with 6 Na. That count leaves out K.", "No moments survive from a start with parallel spins.", "The band gap is direct, at Γ."], "on_the_method": {"known_error": "On compounds with a large volume per atom in our tests, it missed measured formation enthalpies by 0.06 eV per atom and volumes by 1.7% on average. Its competing phases and elements may have used any of our builds. Put on one zero, their energies agreed within 0.13 meV per atom in nine of ten, but about one magnetic run in fifty ended in another state."}}, "run_times": {"relaxation_and_ground_state": ["The learned potential PET-MAD, first guess at the structure, which DFT may not use (15 atoms): 14 s on 4 vCPUs (AMD EPYC).", "r²SCAN+rVV10 single point, 2 runs (15 atoms): 9 s (100 k-points) and 12 s (3×3×3 k-mesh, spin-polarised) on 4 vCPUs (Intel Xeon).", "r²SCAN+rVV10 relaxation (15 atoms, 3×3×3 k-mesh, 5 steps): 7 s on 16 vCPUs (Intel Xeon).", "r²SCAN+rVV10 single point with band energies (15 atoms, 3×3×3 k-mesh, bands at 35 k-points): 7 s on 16 vCPUs (Intel Xeon).", "r²SCAN+rVV10 single point with band energies (15 atoms, 3×3×3 k-mesh, bands at 3 k-points): 8 s on 4 vCPUs (Intel Xeon).", "Together these used 6.6 vCPU-minutes."]}}